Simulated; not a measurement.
{"formula": "MgIn2TiO6", "space_group": "R3", "property": "infrared spectrum", "method": {"name": "r²SCAN, from the harmonic vibrations at Γ and the Born charges", "program": "dft", "known_error": "In our tests of r²SCAN on 200 measured infrared and Raman lines of 41 crystals, half of the frequencies were within 1.6% and nine in ten within 7%, soft ones worst, but no intensity was compared with a measurement."}, "notes": ["By symmetry, the optical modes are 9A + 9E, seen in both Raman and infrared spectra.", "Only a few kinds of bond are examined in naming a mode's motion, so it may also stretch others.", "The lines are at their harmonic, transverse frequencies. Stability away from Γ wasn't calculated. Intensities are areas, averaged over directions and for a mole of the formula as it's written. A relative one has the largest as 100. Brackets give the direction of the field that is absorbed. Only the main shares of the kinetic energy are given.", "The remaining notes are on the crystal's structure and ground state.", "In a wide-gap oxide of Ti, V, Nb, Ta, Mo or W, the gap in r²SCAN is typically 0 to 15% below the measured edge of absorption, by our tests."], "structure": {"cell": {"a": 5.292, "c": 14.084}, "sites": [["Mg", "3a", 0, 0, 0], ["In", "3a", 0, 0, 0.2188], ["In", "3a", 0, 0, 0.7144], ["Ti", "3a", 0, 0, 0.502], ["O", "9b", 0.0045, 0.3776, 0.772], ["O", "9b", 0.0237, 0.7215, 0.6011]], "relaxed_in": "r²SCAN", "starting_structure": "a calculated one from the Alexandria database"}, "values": {"infrared_active_lines": 18, "strongest_line_cm-1": 407, "its_intensity_km_per_mol": 2322, "total_intensity_km_per_mol": 9747, "highest_polar_longitudinal_frequency_cm-1": 707, "lines": [{"frequency_cm-1": 136, "symmetry": "A (∥ c)", "relative_intensity": 0, "raman_active": true, "kinetic_energy": "In 85%"}, {"frequency_cm-1": 176, "symmetry": "E (⊥ c)", "relative_intensity": 4, "raman_active": true, "kinetic_energy": "In 87%"}, {"frequency_cm-1": 215, "symmetry": "A (∥ c)", "relative_intensity": 17, "raman_active": true, "kinetic_energy": "In 44%, O 35%"}, {"frequency_cm-1": 237, "symmetry": "E (⊥ c)", "relative_intensity": 26, "raman_active": true, "kinetic_energy": "O 43%, In 29%, Ti 24%"}, {"frequency_cm-1": 262, "symmetry": "E (⊥ c)", "relative_intensity": 14, "raman_active": true, "kinetic_energy": "O 73%"}, {"frequency_cm-1": 280, "symmetry": "A (∥ c)", "relative_intensity": 53, "raman_active": true, "kinetic_energy": "Mg 56%, O 37%", "motion": "stretches Mg–O"}, {"frequency_cm-1": 307, "symmetry": "E (⊥ c)", "relative_intensity": 16, "raman_active": true, "kinetic_energy": "Mg 49%, O 39%", "motion": "stretches Mg–O"}, {"frequency_cm-1": 329, "symmetry": "E (⊥ c)", "relative_intensity": 33, "raman_active": true, "kinetic_energy": "O 73%"}, {"frequency_cm-1": 370, "symmetry": "A (∥ c)", "relative_intensity": 13, "raman_active": true, "kinetic_energy": "Ti 51%, Mg 22%, O 19%"}, {"frequency_cm-1": 398, "symmetry": "A (∥ c)", "relative_intensity": 2, "raman_active": true, "kinetic_energy": "O 95%"}, {"frequency_cm-1": 407, "symmetry": "E (⊥ c)", "relative_intensity": 100, "raman_active": true, "kinetic_energy": "O 79%"}, {"frequency_cm-1": 452, "symmetry": "E (⊥ c)", "relative_intensity": 56, "raman_active": true, "kinetic_energy": "O 79%"}, {"frequency_cm-1": 456, "symmetry": "A (∥ c)", "relative_intensity": 18, "raman_active": true, "kinetic_energy": "O 97%"}, {"frequency_cm-1": 495, "symmetry": "A (∥ c)", "relative_intensity": 18, "raman_active": true, "kinetic_energy": "O 94%", "motion": "stretches Ti–O and Mg–O"}, {"frequency_cm-1": 510, "symmetry": "E (⊥ c)", "relative_intensity": 42, "raman_active": true, "kinetic_energy": "O 86%", "motion": "stretches Ti–O"}, {"frequency_cm-1": 593, "symmetry": "A (∥ c)", "relative_intensity": 1, "raman_active": true, "kinetic_energy": "O 100%"}, {"frequency_cm-1": 595, "symmetry": "E (⊥ c)", "relative_intensity": 3, "raman_active": true, "kinetic_energy": "O 96%"}, {"frequency_cm-1": 676, "symmetry": "A (∥ c)", "relative_intensity": 3, "raman_active": true, "kinetic_energy": "O 98%", "motion": "stretches Ti–O"}]}, "ground_state": {"method": "r²SCAN", "program": "dft", "energy_above_hull_meV_per_atom": 54, "magnetic_order": "none"}, "notes_on_the_results": {"notes": ["The Born charges, as means over directions and each element's atoms, are 2.36 for Mg, 3.41 for In, 5.06 for Ti and −2.37 for O. A line's dipole needn't follow from the mean Born charges, since their principal values run from 2.64 to 3.94 for In and from −3.83 to −1.49 for O."]}, "run_times": {"this_property": ["r²SCAN DFPT Γ-point phonons, permittivity and Born charges with their ground state (10 atoms, 98 k-points, further k-points of its own for the field's response): 13 s on 16 vCPUs (Intel Xeon)."]}}